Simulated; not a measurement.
{"formula": "Ni9Sn2S2", "space_group": "I-4m2", "property": "band gap", "method": {"name": "HSE06, without phonons or spin–orbit coupling", "program": "dft", "known_error": "In our tests HSE06 closed several narrow gaps, of up to 0.3 eV, and an optical one of 0.75 eV. A zero can also be false where the real crystal has a lower symmetry."}, "notes": ["The calculation keeps the crystal's symmetry, so it could miss a gap that needs orbitals or charges to order, or atoms to pair."], "structure": {"cell": {"a": 3.677, "c": 24.829}, "sites": [["Ni", "2a", 0, 0, 0], ["Ni", "4e", 0, 0, 0.1007], ["Ni", "4e", 0, 0, 0.25], ["Ni", "4e", 0, 0, 0.4009], ["Ni", "4f", 0, 0.5, 0.1774], ["Sn", "4f", 0, 0.5, 0.6747], ["S", "4f", 0, 0.5, 0.0501]], "relaxed_in": "r²SCAN", "starting_structure": "a calculated one from the Materials Project"}, "values": {"band_gap_eV": 0.0, "band_gap_with_spin_orbit_eV": null}, "ground_state": {"method": "r²SCAN", "program": "dft", "energy_above_hull_meV_per_atom": 8, "band_gap_eV": 0.0, "band_gap_with_spin_orbit_eV": 0.0, "magnetic_order": "none"}, "notes_on_the_results": {"notes": ["HSE06 with spin–orbit coupling wasn't run, since so plain a metal would have no gap with it either."]}, "run_times": {"this_property": ["HSE06 single point with band energies (13 atoms, 144 k-points, bands at 5 k-points): 67 s on 16 vCPUs (AMD EPYC).", "HSE06 single point (13 atoms, 144 k-points): 42 s on 16 vCPUs (AMD EPYC).", "Together these used 29 vCPU-minutes."]}}